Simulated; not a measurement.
{"formula": "C4H4N4O2", "space_group": "Pccn", "property": "band gap", "method": {"name": "HSE06, without phonons or spin–orbit coupling, but for the values that name the coupling", "program": "dft", "known_error": ""}, "notes": ["HSE06's band edges were sought on its k-mesh, at points where the ground state's bands lie at or near their edges, and where its own levels pointed to a narrower gap. So a place that symmetry doesn't fix is usually taken from those bands, and is only rough.", "Coordinates of k are in the reciprocal axes of the conventional cell."], "caution": "The crystal's structure or ground state is in some doubt; see the notes after the results.", "structure": {"cell": {"a": 3.984, "b": 6.72, "c": 20.988}, "sites": [["C", "4c", 0.25, 0.25, 0.0481], ["C", "4c", 0.25, 0.25, 0.1751], ["C", "8e", 0.0908, 0.0991, 0.141], ["H", "8e", 0.0357, 0.0216, 0.8344], ["H", "8e", 0.1333, 0.1356, 0.9617], ["O", "8e", 0.0502, 0.1409, 0.2709], ["N", "4c", 0.25, 0.25, 0.243], ["N", "4c", 0.25, 0.25, 0.4851], ["N", "8e", 0.0914, 0.0968, 0.0782]], "relaxed_in": "r²SCAN+rVV10", "starting_structure": "a measured one from the Crystallography Open Database"}, "values": {"band_gap_eV": 3.29, "gap_type": "indirect", "valence_top_at": "Γ", "conduction_bottom_at": "near k = (0.33, 0, 0)", "least_direct_gap_eV": 3.48, "least_direct_gap_at": "Γ", "band_gap_with_spin_orbit_eV": 3.29}, "ground_state": {"method": "r²SCAN+rVV10", "program": "dft", "energy_above_hull_meV_per_atom": 386, "band_gap_eV": 2.5, "magnetic_order": "none"}, "notes_on_the_results": {"notes": ["Spin–orbit coupling doesn't change the gap in r²SCAN on this structure, and so is taken not to change HSE06's.", "The remaining notes are on the crystal's structure and ground state.", "Another structure of this formula, one from the Materials Project in space group Pnma, made of separate C₂H₂ON₂ molecules, lies 128 meV per atom below the crystal."]}, "run_times": {"this_property": ["HSE06 single point with band energies (56 atoms, 18 k-points, bands at 7 k-points): 16 s on 32 vCPUs (AMD EPYC).", "r²SCAN single point (56 atoms, 18 k-points): 11 s on 4 vCPUs (Intel Xeon).", "r²SCAN single point (56 atoms, 80 k-points): 23 s on 16 vCPUs (Intel Xeon).", "r²SCAN single point with band energies, 2 runs (56 atoms, 18 k-points): 5 s (bands at 12 k-points) and 25 s (bands at 46 k-points) on 16 vCPUs.", "r²SCAN+SOC single point with band energies (56 atoms, 18 k-points, with a search for the band edges over many further k-points): 17 s on 16 vCPUs (AMD EPYC).", "Together these used 28 vCPU-minutes.", "Of these, the runs added for a study of the band edges with spin–orbit coupling (methods run: r²SCAN, r²SCAN+SOC) used 19 vCPU-minutes.", "A calculation may also rest on runs that weren't added for it."]}}